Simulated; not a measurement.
{"formula": "Nb2W5", "space_group": "R-3m", "property": "relaxed structure and formation energy", "method": {"name": "r²SCAN", "program": "our DFT code", "known_error": "On alloys and other crystals with few anions or none in our tests, it missed measured formation enthalpies by 0.05 eV per atom and volumes by 1.5% on average. Its competing phases and elements may have used one too. Put on one zero, their energies agreed within 0.13 meV per atom in nine of ten, but about one magnetic run in fifty ended in another state."}, "notes": ["A learned potential took the relaxation's first steps, and DFT finished it. No distortion of lower symmetry was looked for, except any that an order of spins or orbitals brings, so the crystal may be unstable against one.", "The values with spin–orbit coupling rest on a further run, with no atom moved. All the others leave it out. In our tests on six compounds, our DFT code and VASP differed by 0.01 eV per atom on average in the coupling's effect on the formation energy.", "The hull is built from a list of measured and predicted phases of these elements, in the same method. Most of those were relaxed by a learned potential and then loosely by DFT, which in a few left the potential's cell as it was.", "In our tests the cohesive energies of 22 transition metals missed by 0.4 eV per atom on average, and a compound carries its elements' errors in proportion.", "The states at the Fermi level are averaged over about 0.1 eV.", "A label such as W1 counts that element's sites, in the structure's order.", "The formation energy is relative to bcc Nb and bcc W.", "Our list of phases has no other structure of this formula, so none was compared."], "structure": {"cell": {"a": 4.524, "c": 19.447}, "sites": [["Nb", "6c", 0, 0, 0.2856], ["W", "3a", 0, 0, 0], ["W", "6c", 0, 0, 0.1417], ["W", "6c", 0, 0, 0.4309]], "relaxed_in": "r²SCAN", "before_relaxation": {"source": "a calculated one from the Alexandria database", "space_group": "R-3m", "cell": {"a": 4.546, "c": 19.519}, "sites": [["Nb", "6c", 0, 0, 0.2855], ["W", "3a", 0, 0, 0], ["W", "6c", 0, 0, 0.1418], ["W", "6c", 0, 0, 0.4307]]}}, "values": {"formation_energy_eV_per_atom": -0.054, "energy_above_hull_meV_per_atom": 7, "cohesive_energy_eV_per_atom": 7.58, "band_gap_eV": 0.0, "states_at_fermi_level_per_eV_per_atom": 0.41, "unenhanced_sommerfeld_coefficient_mJ_per_K2_per_mol_of_atoms": 0.96, "density_g_per_cm3": 15.97, "volume_Å3_per_atom": 16.42, "magnetic_order": "none", "formation_energy_with_spin_orbit_eV_per_atom": -0.043, "band_gap_with_spin_orbit_eV": 0.0, "states_at_fermi_level_with_spin_orbit_per_eV_per_atom": 0.39, "dimensions_of_bonding": 3, "is_polar": false, "nearest_neighbours_Å": {"W–W": 2.69, "Nb–W": 2.77}, "neighbours": {"Nb": "11 W (8 at 2.77 to 2.83 and 3 at 3.19 Å) and 3 Nb at 3.21 Å", "W1": "8 W (2 at 2.76 and 6 at 3.23 Å) and 6 Nb at 2.77 Å", "W2": "10 W (7 at 2.75 to 2.79 and 3 at 3.19 Å) and 4 Nb (1 at 2.80 and 3 at 3.19 Å)", "W3": "10 W (4 at 2.69 to 2.75 and 6 at 3.19 to 3.23 Å) and 4 Nb (3 at 2.79 and 1 at 2.83 Å)"}, "lowest_mixture_of_other_formulas": [{"formula": "NbW3", "space_group": "Fm-3m", "share_of_atoms": 0.857, "formation_energy_eV_per_atom": -0.062, "structure_is_by_analogy": true}, {"formula": "NbW", "space_group": "Fd-3m", "share_of_atoms": 0.143, "formation_energy_eV_per_atom": -0.058, "structure_is_from": "OQMD"}], "energy_above_that_mixture_meV_per_atom": 7}, "notes_on_the_results": {"notes": ["The relaxed crystal is itself among the listed phases, one from Alexandria.", "No lower state came from starting with parallel or opposed spins."]}, "run_times": {"relaxation_and_ground_state": ["The learned potential PET-MAD, first guess at the structure, which DFT may not use (7 atoms): 24 s on 4 vCPUs (AMD EPYC).", "Our DFT code, r²SCAN single point, 11 runs: from 6 s (7 atoms, 392 k-points, light settings) to 20 s (14 atoms, 169 k-points, spin-polarised, light settings) on 4 vCPUs (AMD EPYC), summing to 2.0 min.", "Our DFT code, r²SCAN single point, 2 runs (14 atoms, spin-polarised, light settings): 11 s (160 k-points) and 15 s (196 k-points) on 16 vCPUs (AMD EPYC).", "Our DFT code, r²SCAN relaxation (7 atoms, 320 k-points, 6 steps): 13 s on 4 vCPUs (AMD EPYC).", "Our DFT code, r²SCAN single point with band energies (7 atoms, 392 k-points, bands at 213 k-points): 40 s on 4 vCPUs (Intel Xeon).", "Our DFT code, r²SCAN single point with density of states (7 atoms, 196 k-points, 1,568-point k-mesh for the density of states): 13 s on 4 vCPUs (AMD EPYC).", "Our DFT code, r²SCAN+SOC single point with density of states (7 atoms, 196 k-points, 1,568-point k-mesh for the density of states): 15 s on 16 vCPUs (AMD EPYC).", "Together these used 25 vCPU-minutes."]}}